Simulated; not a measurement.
{"film": "amorphous In–Ga–Zn oxide (In:Ga:Zn = 1:3:6)", "defect": "an oxygen vacancy", "method": "Plane-wave PAW DFT in VASP 6.6.1, with the potentials In_d, Ga_d_GW, Zn, O and H, at 450 eV, in a periodic amorphous cell of about 72 metal atoms, made self-consistent at the one k-point (¼, ¼, ¼). Each run begins with a rough one in PBEsol, which in a charged cell gives a BRMIX warning, as it starts from neutral atoms. Every run is a single point at a structure that r²SCAN relaxed in our DFT code, in a cell that a learned potential had quenched. A defect's structure is a minimum from a search about one site. It needn't be the lowest there, nor its charge the stable one. The cell has one defect for about 100 O, and a uniform background cancels any charge. Its O are matched to the perfect film's by the least movement, which also names any vacant site, and a distance from the defect is from the nearest of that site and its H. r²SCAN and LAK are meta-GGAs, and HSE06 is a screened hybrid. A shift is a core electron's binding energy, as XPS sees it, less its element's mean in the perfect cell. An initial-state shift has no hole, and is that of the depth of r²SCAN's 1s level, for the metals too. A shift with the hole comes from the cost in total energy of taking an electron from one atom's O 1s, In 3d, Ga 2p or Zn 2p shell and out of the cell, while the valence electrons relax, without spin, and the atoms and the other core electrons are held. That cost less the 1s level's depth is set against its mean over eight O, or two atoms of that metal, drawn at random from the perfect cell, and the difference is added to the initial-state shift. A defect's cell is aligned with the perfect one on the levels of the half of the atoms that lie furthest from the defect. The atoms described are any hydroxyl's O, the nearest metal to any H on metal and, where electrons are trapped, the nearby metal or pair of metals whose spheres gain most s electrons in r²SCAN. Beside an H, those must also match the metals that hold the electrons in our DFT code. If that leaves no O or no metal, the most changed one is added, which is that within 4 Å whose 1s level the defect moves most, up or down. In, Ga and Zn count as bonded to O within 2.65, 2.35 and 2.5 Å, and to H within 2.45, 2.2 and 2.25, and H to O within 1.3.", "film's_making": "The film is modelled by 8 cubic, periodic and stoichiometric cells of 154 atoms, with no surface and no hydrogen of their own. A learned potential cooled each from a melt, at 10 K/ps from 1,900 to 700 K, at no pressure. r²SCAN relaxed the cells to zero pressure, though a cube keeps a shear stress of about 1 GPa, and aged them: it put a vacancy (neutral, and +2) or a proton at each O, or a hydride beside each metal atom, relaxed, undid that and relaxed again, and kept any form that was over 0.04 eV lower with no O–O or metal–metal bond. A wider search can still find lower ones. A sputtered or ALD film isn't made so, and its structure may differ.", "known_errors": "An initial-state shift can have the wrong sign beside a defect: in our first 450 or so defects, r²SCAN's hole added 0.4 to 1.0 eV at a hydroxyl, and took 0.3 to 1.0 eV from a metal with trapped electrons, 0.2 ± 0.1 from a hydride's metal and 0.1 ± 0.2 from an O beside a vacancy. Beside a charged defect that was alone, with no free carriers, the shifts would be roughly 0.2 eV higher for each positive charge and lower for each negative one, which can be 100% of them, and that isn't added. The few drawn atoms leave the zero of the shifts with a hole unsure by about 0.04 eV, or 8% of a shift of 0.5 eV. In five defects' cells, a cutoff of 600 eV or four k-points moved r²SCAN's shifts by at most 0.01 eV, or 2% of their mean size. Between gases, such shifts were within about 5% of those of PySCF with all electrons, though each metal had only two or three gases. No larger cell was tried, and no second code has repeated a film.", "lab_check": "Against hydroxyls' measured O 1s shifts in eight crystalline hydroxides and oxyhydroxides, r²SCAN's were 14% (0.16 eV) off on average, mostly too small, which passes our bar of 25%. LAK's and HSE06's were 12% off. In amorphous InGaZnO₄, ZnGa₂O₄ and ZnAl₂O₄, seven separations of O 1s from a metal's line, less the same in that metal's own oxide, were 92% (0.23 eV) off in r²SCAN, which misses that bar, though the sources themselves scatter by 0.1 to 0.3 eV. The shifts of metal–metal bonds in GaSe and InSe had the right sign and were 33% too small, but are too few for a test. No shift at a vacancy or a hydride was checked.", "series": "XPS shifts: oxygen vacancies in amorphous In–Ga–Zn oxide (In:Ga:Zn = 1:3:6)", "cell": {"name": "cell 4, site 107", "atoms_with_no_defect": "In7 Ga21 Zn42 O84", "side_Å": 12.47, "film's_density_g/cm³": 5.44}, "charge": "0", "metals_about_the_vacant_site_in_the_perfect_film": "GaZn3", "atoms_within_4_Å_of_the_defect_or_described_below,_by_their_numbers_in_this_cell,_xyz_in_Å": "the vacant site: 0.00 0.00 0.00; Zn 34: -0.58 1.00 1.01; Zn 42: -0.93 -0.47 -1.15; Zn 48: 0.97 1.31 -0.93; O 134: 0.44 -1.87 -1.56; O 84: 1.57 -1.21 1.60; Ga 24: 1.27 -2.26 0.07; O 138: -1.46 -0.63 2.22; O 150: -2.34 -1.77 -0.30; O 117: 2.54 0.19 -1.69; Zn 33: -0.12 -1.98 2.32; O 98: 0.45 1.52 2.65; Ga 10: -2.99 -0.47 1.04; O 130: -1.75 0.45 -2.65; O 76: -2.57 1.54 1.40; O 77: -0.06 -3.31 0.86; Zn 36: 1.68 -1.02 -2.95; O 71: 0.66 2.41 -2.57; Zn 39: 3.57 -0.52 -0.20; O 151: 2.35 2.70 -0.53; In 1: 2.40 0.40 2.90; O 145: 3.57 1.03 1.18; Zn 50: -0.98 0.64 3.75; Ga 9: -1.80 -3.54 0.22", "about_this_form": ["The film doesn't go back once this defect is undone, so its changes include a lasting rearrangement."], "atoms": [{"line": "O 1s of atom 130", "is": "the most changed O within 4 Å", "neighbours_(and_how_many_O_each_metal_has)": "Zn at 1.88 Å (4 O), Zn at 1.94 Å (3 O), In at 2.11 Å (5 O), Zn at 2.41 Å (5 O)", "from_the_defect_Å": 3.21, "in_the_perfect_film": "Zn at 1.90 Å (4 O), Zn at 1.92 Å (4 O), Zn at 2.14 Å (4 O), In at 2.15 Å (5 O)", "moved_from_there_Å": 0.49, "initial-state_shift_in_r²SCAN_eV": -0.34, "of_which_the_change_from_the_perfect_film_eV": -0.68, "shift_with_the_hole_eV": {"r²SCAN": -0.57, "LAK": -0.59, "HSE06": -0.6}}, {"line": "Zn 2p of atom 34", "is": "a metal with a share of the trapped electrons", "neighbours": "O at 2.00, 2.11 and 2.21 Å; nearest metal Zn at 2.50 Å", "from_the_defect_Å": 1.53, "in_the_perfect_film": "O at 1.94, 2.00, 2.01 and 2.09 Å; nearest metal Zn at 2.80 Å", "moved_from_there_Å": 0.88, "s_electrons_gained_in_r²SCAN": 0.11, "initial-state_shift_in_r²SCAN_eV": 0.96, "of_which_the_change_from_the_perfect_film_eV": 0.89, "shift_with_the_hole_eV": {"r²SCAN": 0.32, "LAK": 0.3, "HSE06": 0.29}}, {"line": "Zn 2p of atom 48", "is": "a metal with a share of the trapped electrons", "neighbours": "O at 1.99, 2.00 and 2.07 Å; nearest metal Zn at 2.50 Å", "from_the_defect_Å": 1.88, "in_the_perfect_film": "O at 1.92, 1.97, 2.01 and 2.15 Å; nearest metal Zn at 2.89 Å", "moved_from_there_Å": 0.1, "s_electrons_gained_in_r²SCAN": 0.08, "initial-state_shift_in_r²SCAN_eV": 0.51, "of_which_the_change_from_the_perfect_film_eV": 0.33, "shift_with_the_hole_eV": {"r²SCAN": -0.16, "LAK": -0.21, "HSE06": -0.21}}], "other_atoms_within_4_Å": {"columns": "the atom (and its neighbours), its distance from the defect in Å, its initial-state shift in r²SCAN, and the change in that from the perfect film, in eV", "rows": ["Zn 42 (3 O, was 4 O) 1.55 0.81 0.65", "O 134 (GaZn3) 2.48 0.47 0.46", "O 84 (InGaZn, was InGaZn2) 2.54 -0.19 -0.30", "Ga 24 (4 O, was 5 O) 2.60 0.38 0.14", "O 138 (GaZn3) 2.73 0.06 0.52", "O 150 (Ga3Zn, was Ga2Zn) 2.95 0.43 0.27", "O 117 (Zn4) 3.06 -0.07 -0.18", "Zn 33 (4 O) 3.06 0.16 0.25", "O 98 (InGaZn2) 3.09 0.06 0.22", "Ga 10 (5 O, was 4 O) 3.20 0.40 0.14", "O 76 (GaZn3, was GaZn2) 3.31 -0.20 -0.22", "O 77 (Ga2Zn) 3.42 0.18 0.08", "Zn 36 (4 O) 3.54 0.03 0.48", "O 71 (InZn2, was InZn3) 3.58 -0.83 -0.44", "Zn 39 (4 O) 3.61 0.53 -0.06", "O 151 (InZn3) 3.62 -0.40 0.12", "In 1 (6 O) 3.78 -0.29 -0.10", "O 145 (In2Zn2) 3.89 -0.20 -0.03", "Zn 50 (4 O, was 6 O) 3.92 0.00 0.22", "Ga 9 (4 O) 3.98 0.17 0.28"]}, "initial-state_shifts_in_r²SCAN_of_the_cell's_83_O": {"mean_change_from_the_perfect_film_of_the_12_within_4_Å_eV": -0.01, "greatest_eV": {"here": 1.09, "at_the_same_sites_in_the_perfect_film": 0.88}, "number_over_+0.8_eV": {"here": 4, "at_the_same_sites_in_the_perfect_film": 1}}, "mean_seconds_for_one_hole_on_16_vCPUs,_with_the_last_two_starting_from_r²SCAN's_orbitals": {"the start in PBEsol": 177, "r²SCAN": 250, "LAK": 332, "HSE06": 2004}, "run_times": ["r²SCAN ground state, with core levels and field gradients, in VASP, 2 runs (153 to 154 atoms): 467 to 477 s each on 16 vCPUs (Intel Xeon).", "single points with a core hole in r²SCAN, then LAK, then HSE06, in VASP, 3 runs (153 atoms): 2,236 to 3,097 s each on 16 vCPUs (AMD EPYC, Intel Xeon).", "LAK ground state, with core levels and field gradients, in VASP (153 atoms): 520 s on 16 vCPUs (Intel Xeon).", "HSE06 ground state, with core levels and field gradients, in VASP (153 atoms): 2,564 s on 16 vCPUs (AMD EPYC)."]}